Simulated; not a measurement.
{"formula": "Rb2U(PO4)2", "space_group": "P-3", "property": "electric field gradients and quadrupole couplings", "method": {"name": "r²SCAN+U (U = 1 eV on uranium)", "program": "dft", "known_error": "In our tests on 74 crystals, none a known magnet or with a U, 83 quadrupole couplings lay typically 10% from the measured ones, but small ones can be far off, and in four salts with nearly degenerate d orbitals Fe's Mössbauer splittings were mostly 1.6 to 3 times too large."}, "notes": ["The gradients are for atoms at rest. Vzz is the tensor's principal value of largest size. A coupling is the size of eQVzz/h, for the isotope's tabulated quadrupole moment Q (Stone, IAEA, INDC(NDS)-0833, 2021). A site's number counts its element's sites in the structure's order.", "Spin–orbit coupling is left out, which can move the gradients at and beside U. In our tests it moved some heavy elements' by next to nothing, and Bi's in Bi₂Se₃ by over half.", "The gradients are those of the magnetic state, whose order, uneven filling of the orbitals or slight distortion can give a site a gradient or an asymmetry that the structure's symmetry forbids. Where it makes a site's atoms differ, the largest is given. An NQR line leaves out the hyperfine field of that order, which would split it.", "The remaining notes are on the crystal's structure and ground state.", "The ground state's moments on uranium are the spins alone, without the orbital moments that spin–orbit coupling brings. The real moments on uranium, and their order, may be quite different, or they may vanish.", "In our tests on UO₂, CeO₂ and CeF₃, the gap in r²SCAN+U was about 1 to 3 eV too narrow (against the measured gaps in Chen and Kaltsoyannis, J. Phys. Chem. C 126, 11426, 2022; Lukens et al., Chemical Science, 2023; and Itoh et al., Journal of Luminescence, 2009).", "With spin–orbit coupling a gap in r²SCAN+U is usually too narrow, so it needn't be nearer the real one than the gap without.", "r²SCAN+U can choose the wrong magnetic order, or give one to a crystal that really has none."], "caution": "The crystal's structure or ground state is in some doubt; see the notes after the results.", "values": {"sites": {"Rb": {"Vzz_1e21_V_per_m2": -4.01, "asymmetry": 0.07, "Vzz_axis": "along c (towards a neighbouring O)", "isotope": "87Rb", "quadrupole_coupling_size_MHz": 12.9, "highest_NQR_line_MHz": 6.47}, "U": {"Vzz_1e21_V_per_m2": null}, "P": {"Vzz_1e21_V_per_m2": -2.74, "asymmetry": 0.07}, "O1": {"Vzz_1e21_V_per_m2": 7.67, "asymmetry": 0.01, "isotope": "17O", "quadrupole_coupling_size_MHz": 4.75, "highest_NQR_line_MHz": 1.42}, "O2": {"Vzz_1e21_V_per_m2": 8.62, "asymmetry": 0.11, "isotope": "17O", "quadrupole_coupling_size_MHz": 5.33, "highest_NQR_line_MHz": 1.6}}}, "structure": {"cell": {"a": 5.388, "c": 9.553}, "sites": [["Rb", "2d", "1/3", "2/3", 0.3524], ["U", "1a", 0, 0, 0], ["P", "2d", "1/3", "2/3", 0.8028], ["O", "2d", "1/3", "2/3", 0.6446], ["O", "6g", 0.0932, 0.3749, 0.86]], "relaxed_in": "r²SCAN+U (U = 1 eV on uranium)", "starting_structure": "a guess, made by putting other elements into another crystal's structure, and relaxing or resizing it with learned potentials"}, "ground_state": {"method": "r²SCAN+U", "program": "dft", "energy_above_hull_meV_per_atom": 0, "magnetic_order": "ferromagnetic", "kind_of_order_is_decided_in_this_method": false}, "notes_on_the_results": {"notes": ["In 10²¹ V/m², Vzz comes out as −11.6 (asymmetry 0.33) at U. That isn't given as a value, since the f shell may be partly filled, and this calculation can't be relied on for which of its orbitals are filled.", "The remaining notes are on the crystal's structure and ground state.", "The magnetic order is undecided, since the lowest states are too close to rank with confidence.", "An order of the f orbitals strains the crystal by up to 0.9% and shifts atoms by up to 0.03 Å, which is averaged out in the structure that is given.", "The electrons with a U may settle in several states, and this is the lowest that a search found in this cell."]}, "run_times": {"this_property": ["r²SCAN+U single point with electric field gradients (13 atoms, 168 k-points, spin-polarised): 27 s on 16 vCPUs (AMD EPYC)."]}}